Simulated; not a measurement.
{"title": "Selective deposition: H₂ [hydrogen] on what Mo(cht)(CO)₃ [tricarbonyl(cycloheptatriene)molybdenum] leaves on AlN(0001), with NH₂ on three in four of the top Al atoms and NH₃ on the rest", "notation": "A star marks what is bound to the surface. ·H marks a molecule or ligand that has taken up a hydrogen. cht is cycloheptatriene and CO is carbonyl. Where an atom is called the face's, it may be the fragment's.", "series": [{"series": "Selective deposition: H₂ [hydrogen] on what Mo(cht)(CO)₃ [tricarbonyl(cycloheptatriene)molybdenum] leaves on each surface", "what_changes": "the surface"}, {"series": "Selective deposition: H₂ [hydrogen] on what each precursor leaves on AlN(0001), with NH₂ on three in four of the top Al atoms and NH₃ on the rest", "what_changes": "the precursor"}, {"series": "Selective deposition: each co-reactant on what Mo(cht)(CO)₃ [tricarbonyl(cycloheptatriene)molybdenum] leaves on AlN(0001), with NH₂ on three in four of the top Al atoms and NH₃ on the rest", "what_changes": "the co-reactant"}], "method": {"slab": "The slab was cut from the bulk crystal, with 4 bilayers, and H on three in four of the back's N atoms, which fills its bands. The lowest 2 bilayers and those H are held. The best arrangements from annealing with the learned potential PET-MAD-S were at most 0.01 eV lower in DFT. It carries the product of the fastest first reaction that was found, Mo(cht)(CO)₃ → Mo(cht)(CO)₂* + CO. For this record DFT relaxed all but the 57 held atoms of the slab's 164 (Al₄₈MoC₉H₄₄N₆₀O₂), in a periodic cell of 10.75 by 10.75 Å at 120° (1.00 nm²) that is 32.5 Å high.", "dft": "Plane-wave PAW DFT, with a cutoff of 540 eV (around which the plane waves fade out), the Γ point alone, Gaussian smearing of 0.01 eV and a dipole correction. Each gas is one molecule in a box, at the same cutoff. Structures were converged on r²SCAN+rVV10's own forces, to 0.03 eV/Å unless a doubt says otherwise, by our optimiser, in which a learned potential only chooses the next point. Each energy is then a single point with a search for lower electronic states, magnetic ones included. The values in HSE06-D3(BJ), optB88-vdW, rev-vdW-DF2 and ωB97M-V are such single points on r²SCAN+rVV10's structures, and not those methods' own minima or saddles. ωB97M-V was run only where r²SCAN+rVV10 gives the slab a gap of over 1.2 eV in all the states concerned.", "search_for_poses": "The bound state is the lowest unreacted one that the searches for reactions met, so only places near the reacting sites were tried.", "search_for_reactions": "The sorts of reaction were chosen by rule, from the molecule's groups and the face's sites. Each was searched with the potential PET-MAD (PET-MAD-S 1.6, learned from r²SCAN without spin), with D3(BJ) added, from many docked starts at a few sites of each kind, by climbing from half-made bonds and by driving them. A second search with a learned potential proposed further paths. DFT followed the likeliest paths of the likeliest sorts, going by their tops and by how firmly their products are held. A product is its own path's, where one was joined, and a lower one may lie at another site. A saddle has a negative curvature in DFT, and was followed down on both sides unless its outcome says otherwise. No barrier was searched for between the gas, the bound state and a path's own start. A lower path, or another reaction altogether, may exist.", "warnings": "The optimiser's points go through the program's interface for dynamics, which can warn of a trajectory's energy whenever the search jumps to an unrelated structure. A real change of electronic state at a given structure shows against its single point, and is then listed as a doubt.", "states": "All of these are r²SCAN+rVV10's, unless a key names another method. An atom's number is its place in the cell, and a bonded neighbour is any atom within about 1.3 times the sum of the covalent radii, which at a saddle can be a mere contact. Energies count from the surface before the step, with any arriving gas far away. An imaginary wavenumber is from DFT's curvature along a direction that the optimiser's model gave, so its size is a lower limit. A slab's gap and edges are those of the whole thin slab at its k-points, surface states and underside included, so they aren't the material's own. Where a molecule has no bound empty level, its LUMO is a state of its box. The dipole is the whole cell's, and is positive where its positive end is on top. Lists of vibrations hold the other atoms still, and so can give a smaller imaginary one. Positions are those of the molecule and the atoms that hold it, with the vacuum along +z."}, "known_errors": ["This method's transition states missed our check against measurements: r²SCAN+rVV10 put 18 of 19, mostly of small molecules on silicon and metals, lower against the gas than experiments do, and was off by 0.38 eV on average (76% of their mean size, or 3.7 decades in a rate at 250 °C), and rev-vdW-DF2 by 0.30 eV (59%). A second check judged r²SCAN+rVV10's mean errors by pass marks that we fixed beforehand. Its measurements are mostly of small molecules, and its desorptions mostly of weakly bound ones, near 200 K. The 55 free-energy barriers to desorption from metals were 22% off, mostly too high, which passes, but is no better than guessing one value for all (rev-vdW-DF2 was 30% off, mostly too low, and misses). Without Au and Ag r²SCAN+rVV10's error is 32%, which would miss. The 31 on bare oxides and graphite were 18% off, which passes (rev-vdW-DF2 was 29% off, and misses). The 20 prefactors of desorption were 1.5 decades off, mostly too high, which only just passes, but is no better than guessing one value for all. The 16 free-energy barriers to a first reaction on metals were 26% off, mostly too low, which misses (rev-vdW-DF2 was 26% off, mostly too low, and misses). The 14 free-energy barriers to a layer's decomposition on metals were 51% off, mostly too high, which misses, and is no better than guessing one value for all (rev-vdW-DF2 was 50% off, and misses). The worst was four times too high, in a perfect layer that left its fragments no free site, and 3 more layers gave no value. The 10 chances that a precursor reacts at a collision were 4.2 decades off, too high in 8, which misses, and is no better than guessing one value for all (rev-vdW-DF2 was 4.0 decades off, too high in 8, and misses). About half of those references are our estimates from the dose that saturates a face, whereas the calculation is for its best site. The 12 chances that H₂ or CH₄ reacts at a collision with a metal were 1.6 decades off, too high in 12, which passes (rev-vdW-DF2 was 1.0 decades off, too high in 10, and passes). The 43 full layers' densities were 27% off, which misses. On metals the outcome was right for 42 of 43 molecules that react on heating, and 18 of 27 that leave whole, which misses. Another 5 of its slowest cases hadn't ended. No rate was checked for a precursor of Mo, Ru or Hf, on a native oxide, or for any precursor on a layer.", "In r²SCAN+rVV10, 39 bound states moved by 0.02 eV on average (1% of the binding), and by 0.2 eV at most. The tops of 34 fastest reactions moved by 0.11 eV (11% of the barrier): four were lower by 0.1 to 0.5 eV, and three were higher, the worst by 0.8 and 1.2 eV. Once a slower reaction's top fell by 0.5 eV, which made it the fastest. Both searches share their potentials and their rules for sites, so they can miss the same path.", "Outside the rates, energies are electronic ones, extrapolated to no smearing, with no zero-point, thermal or entropy terms and no spin–orbit coupling. They hold for this slab and coverage, and the slab's size wasn't varied for this case.", "The face is one ideal slab, without steps, defects or impurities other than any that its description names, and it carries one such molecule in each cell.", "These are calculated steps on ideal slabs, and no forecast of whether or where a film grows, even where the methods agree. A rule that we built on such steps called 22 of 50 published cases of selective deposition rightly (44%), where always saying “no selectivity” gets 25."], "doubts": ["Some of these results are doubtful; see the notes after them."], "binding": {"value": {"quantity": "adsorption energy, which is negative where it binds. With its sign turned it's the barrier to desorption, if none lies in the way of adsorption", "eV": {"r²SCAN+rVV10": -0.08, "HSE06-D3(BJ)": -0.1, "optB88-vdW": -0.12, "rev-vdW-DF2": -0.09, "ωB97M-V": -0.1}, "agreement": "The slab's 5 methods with dispersion agree on the sign, and span 0.04 eV, about a value near zero."}, "held_by": "no bond or hydrogen bond, going by distances", "shortest_distances_Å": {"its H to the face's O": 2.85}, "states": {"the surface alone": {"bonded_neighbours_Å": {"H120": "N119 1.01", "O164": "C163 1.17"}, "bader_charges_e": {"H120": 0.37, "O164": -1.24}, "gap_eV": {"r²SCAN+rVV10": 1.79, "HSE06-D3(BJ)": 2.19}, "band_edges_from_the_vacuum_eV": {"r²SCAN+rVV10": {"highest_filled": -4.49, "lowest_empty": -2.7}, "HSE06-D3(BJ)": {"highest_filled": -4.97, "lowest_empty": -2.78}}, "dipole_e_Å": -1.06}, "the free molecule": {"bonded_neighbours_Å": {"H165": "H166 0.74", "H166": "H165 0.74"}, "bader_charges_e": {"H165": 0.0, "H166": 0.0}, "homo_lumo_gap_eV": {"r²SCAN+rVV10": 10.91, "HSE06-D3(BJ)": 11.49}}, "the bound molecule": {"bonded_neighbours_Å": {"H120": "N119 1.01", "O164": "C163 1.17", "H165": "H166 0.74", "H166": "H165 0.74"}, "bader_charges_e": {"H120": 0.37, "O164": -1.24, "H165": -0.02, "H166": 0.02, "sum over the atoms from the gas": 0.0}, "gap_eV": {"r²SCAN+rVV10": 1.8, "HSE06-D3(BJ)": 2.2}, "dipole_e_Å": -1.06}}, "vibrations": {"method": "r²SCAN+rVV10, harmonic, with imaginary wavenumbers written as negative", "moving_atoms": "H2", "zero_point_energy_less_the_reactants_eV": 0.05, "wavenumbers_per_cm": [4376, 278, 170, 155, 122, 56]}, "positions_Å": "N119 7.31 -2.99 16.92; H120 6.49 -2.86 17.49; C163 4.14 -0.02 19.49; O164 5.30 -0.18 19.55; H165 5.37 -3.68 19.94; H166 5.15 -3.02 19.65"}, "reactions": [{"sort": "displacement of the whole fragment from the face", "equation": "Mo(cht)(CO)₂* + H₂ → Mo(cht)(CO)₂(H₂), which leaves the face", "outcome": "DFT joined no sound path from the reactants to the product. A proposed top converged to a saddle, which wasn't followed down.", "doubts": ["Some of these results are doubtful; see the notes after them."], "values": [{"quantity": "barrier, from the bound molecule to the highest saddle", "eV": {"r²SCAN+rVV10": 0.67, "HSE06-D3(BJ)": 0.69, "optB88-vdW": 0.67, "rev-vdW-DF2": 0.65, "ωB97M-V": 0.69}, "agreement": "The slab's 5 methods with dispersion span 0.04 eV, or 6% of r²SCAN+rVV10's value."}, {"quantity": "energy of the highest saddle, from the reactants apart", "eV": {"r²SCAN+rVV10": 0.58, "HSE06-D3(BJ)": 0.59, "optB88-vdW": 0.55, "rev-vdW-DF2": 0.56, "ωB97M-V": 0.59}, "agreement": "The slab's 5 methods with dispersion agree on the sign, and span 0.04 eV, or 7% of r²SCAN+rVV10's value."}, {"quantity": "reaction energy with the by-product in the gas, from the reactants apart", "eV": {"r²SCAN+rVV10": 0.51, "HSE06-D3(BJ)": 0.49, "optB88-vdW": 0.65, "rev-vdW-DF2": 0.38, "ωB97M-V": 0.52}, "agreement": "The slab's 5 methods with dispersion agree on the sign, and span 0.27 eV, or 53% of r²SCAN+rVV10's value."}], "states": [{"state": "the saddle", "lengths_Å": {"Mo145–H166": 2.67, "Mo145–N113": 3.39, "Mo145–H165": 2.39, "H165–H166": 0.75}, "imaginary_wavenumber_per_cm": 248, "bonded_neighbours_Å": {"N113": "H114 1.02, H115 1.02, Al87 1.90", "Mo145": "8 C at 1.93 to 2.50", "H165": "H166 0.75", "H166": "H165 0.75"}, "bader_charges_e": {"N113": -1.54, "Mo145": 1.31, "H165": -0.02, "H166": 0.0}, "gap_eV": {"r²SCAN+rVV10": 2.22, "HSE06-D3(BJ)": 2.64}, "dipole_e_Å": -0.83}, {"state": "the surface after the step", "is": "a minimum", "bonded_neighbours_Å": {"N113": "H114 1.01, H115 1.02, Al87 1.86"}, "bader_charges_e": {"N113": -1.53}, "gap_eV": {"r²SCAN+rVV10": 2.87, "HSE06-D3(BJ)": 3.45}, "band_edges_from_the_vacuum_eV": {"r²SCAN+rVV10": {"highest_filled": -5.23, "lowest_empty": -2.36}, "HSE06-D3(BJ)": {"highest_filled": -5.87, "lowest_empty": -2.42}}, "dipole_e_Å": -0.86}], "vibrations_at_its_top": {"method": "r²SCAN+rVV10, harmonic, with imaginary wavenumbers written as negative", "moving_atoms": "C9H12MoNO2", "zero_point_energy_less_the_reactants_eV": 0.06, "wavenumbers_per_cm": [4196, 3482, 3353, 3171, 3163, 3155, 3142, 3130, 3119, 3081, 2964, 1944, 1881, 1616, 1562, 1503, 1499, 1463, 1455, 1419, 1372, 1315, 1255, 1231, 1214, 1183, 1092, 1004, 998, 979, 958, 947, 927, 898, 882, 855, 837, 835, 785, 775, 718, 614, 597, 589, 583, 535, 534, 516, 509, 502, 493, 484, 472, 464, 439, 367, 357, 342, 316, 301, 281, 260, 224, 188, 144, 99, 93, 89, 62, 47, 41, 28, 24, 17, -269]}, "positions_Å": {"the saddle": "Al87 1.80 0.01 15.08; N113 1.85 0.05 16.98; H114 1.74 -0.88 17.36; H115 0.99 0.53 17.25; Mo145 1.98 0.66 20.31; C146 -0.22 -0.63 21.60; C147 0.43 -1.30 20.42; C148 1.74 -1.73 20.42; C149 2.80 -1.36 21.31; C150 2.84 -0.32 22.25; C151 1.83 0.64 22.54; C152 0.53 0.63 21.98; H153 -1.24 -0.36 21.34; H154 -0.28 -1.33 22.45; H155 -0.20 -1.63 19.60; H156 2.04 -2.36 19.59; H157 3.74 -1.87 21.13; H158 3.80 -0.16 22.72; H159 2.13 1.48 23.15; H160 -0.08 1.49 22.22; C161 0.61 1.94 19.77; O162 -0.23 2.74 19.65; C163 3.02 2.29 20.27; O164 3.63 3.28 20.15; H165 4.18 0.30 19.45; H166 4.10 -0.31 19.02", "the surface after the step": "Al87 1.80 0.00 15.06; N113 1.88 0.10 16.92; H114 1.85 -0.80 17.40; H115 1.03 0.57 17.24"}, "notes_on_the_results": {"doubts": ["Its saddle is DFT's version of a proposed path's top, and wasn't joined to the reactants and the product, so a higher one may lie on the way."]}}, {"sort": "transfer of its hydrogen to the fragment's cht", "equation": "Mo(cht)(CO)₂* + H₂ → MoH(CO)₂(cht·H)*, and then MoC₉H₁₀O₂ leaves to the gas", "outcome": "The path that DFT followed, whose products are given, has its saddle 0.85 eV higher in r²SCAN+rVV10. Another proposed top converged to a lower conformer of that saddle, at the same site or an equivalent one. It wasn't followed down, and is given as an approximate top. The by-product was then taken away and the rest relaxed by DFT, with no saddle for its leaving searched for.", "doubts": ["Some of these results are doubtful; see the notes after them."], "values": [{"quantity": "barrier, from the bound molecule to the approximate top", "eV": {"r²SCAN+rVV10": 0.67, "HSE06-D3(BJ)": 0.69, "optB88-vdW": 0.67, "rev-vdW-DF2": 0.65, "ωB97M-V": 0.69}, "agreement": "The slab's 5 methods with dispersion span 0.04 eV, or 6% of r²SCAN+rVV10's value."}, {"quantity": "energy of the approximate top, from the reactants apart", "eV": {"r²SCAN+rVV10": 0.58, "HSE06-D3(BJ)": 0.59, "optB88-vdW": 0.55, "rev-vdW-DF2": 0.56, "ωB97M-V": 0.59}, "agreement": "The slab's 5 methods with dispersion agree on the sign, and span 0.04 eV, or 7% of r²SCAN+rVV10's value."}, {"quantity": "reaction energy with all the products on the surface, from the reactants apart", "eV": {"r²SCAN+rVV10": 0.15, "HSE06-D3(BJ)": 0.13, "optB88-vdW": 0.2, "rev-vdW-DF2": 0.16, "ωB97M-V": 0.09}, "agreement": "The slab's 5 methods with dispersion agree on the sign, and span 0.11 eV, or 73% of r²SCAN+rVV10's value."}, {"quantity": "reaction energy with the by-product in the gas, from the reactants apart", "eV": {"r²SCAN+rVV10": 0.83, "HSE06-D3(BJ)": 0.83, "optB88-vdW": 0.99, "rev-vdW-DF2": 0.72, "ωB97M-V": 0.8}, "agreement": "The slab's 5 methods with dispersion agree on the sign, and span 0.27 eV, or 33% of r²SCAN+rVV10's value."}, {"quantity": "desorption energy of the by-product, which includes the surface's relaxation afterwards, with no barrier searched for", "eV": {"r²SCAN+rVV10": 0.68, "HSE06-D3(BJ)": 0.7, "optB88-vdW": 0.79, "rev-vdW-DF2": 0.57, "ωB97M-V": 0.71}, "agreement": "The slab's 5 methods with dispersion agree on the sign, and span 0.22 eV, or 32% of r²SCAN+rVV10's value."}], "notes": ["Where two minima follow each other on the path, the saddle between them wasn't located. They can differ in conformation or in bonding.", "HSE06-D3(BJ)'s values are less sure, since the program warned of saddle 1 (dispersion reference change)."], "states": [{"state": "the approximate top", "lengths_Å": {"Mo145–H166": 2.67, "Mo145–N113": 3.39, "Mo145–H165": 2.39, "H165–H166": 0.75}, "bonded_neighbours_Å": {"N113": "H114 1.02, H115 1.02, Al87 1.90", "Mo145": "8 C at 1.93 to 2.50", "H165": "H166 0.75", "H166": "H165 0.75"}, "bader_charges_e": {"N113": -1.54, "Mo145": 1.31, "H165": -0.02, "H166": 0.0}, "gap_eV": {"r²SCAN+rVV10": 2.22, "HSE06-D3(BJ)": 2.64}, "dipole_e_Å": -0.83}, {"state": "the path's end", "is": "a minimum", "energy_eV": 0.15, "lengths_Å": {"H166–C152": 1.16, "Mo145–H165": 1.73, "H165–H166": 2.22, "Mo145–C152": 2.44}, "bonded_neighbours_Å": {"Mo145": "H165 1.73, H166 2.04, 8 C at 1.95 to 2.45", "C152": "H160 1.09, H166 1.16, C151 1.49, C146 1.53, Mo145 2.44", "H165": "Mo145 1.73", "H166": "C152 1.16, Mo145 2.04"}, "bader_charges_e": {"Mo145": 1.34, "C152": -0.03, "H165": -0.36, "H166": -0.02, "sum over the atoms from the gas": -0.38}, "gap_eV": {"r²SCAN+rVV10": 2.07, "HSE06-D3(BJ)": 2.93}, "dipole_e_Å": -0.58, "other_bonds_since_the_reactants": "Mo145–H166 formed, and N113–Mo145 parted"}, {"state": "the product without its by-product", "gap_eV": {"r²SCAN+rVV10": 2.88, "HSE06-D3(BJ)": 3.46}, "dipole_e_Å": -0.85}], "notes_on_the_results": {"doubts": ["Its saddle is DFT's version of a proposed path's top, and wasn't joined to the reactants and the product, so a higher one may lie on the way.", "Its by-product was taken away and the rest relaxed. A short scan of any bond that held it met nothing harder than the reaction itself, but no saddle was searched for, so the rate is an upper limit."]}}, {"sort": "displacement of the fragment's CO", "equation": "Mo(cht)(CO)₂* + H₂ → Mo(cht)(CO)(H₂)* + CO", "reacting_bonds": {"where_the_path's_search_began": "at the grafted Mo", "bonds_to_form": ["Mo145–H166"], "bonds_to_break": ["Mo145–C161"], "pairs_that_the_search_drew_together": ["Mo145–H165"], "bonds_free_to_break_or_stay": ["H165–H166"]}, "outcome": "Two saddles were found on the path.", "values": [{"quantity": "barrier, from the bound molecule to the highest saddle", "eV": {"r²SCAN+rVV10": 2.03, "HSE06-D3(BJ)": 1.9, "optB88-vdW": 1.95, "rev-vdW-DF2": 2.02}, "agreement": "The slab's 4 methods with dispersion span 0.13 eV, or 6% of r²SCAN+rVV10's value."}, {"quantity": "energy of the highest saddle, from the reactants apart", "eV": {"r²SCAN+rVV10": 1.95, "HSE06-D3(BJ)": 1.8, "optB88-vdW": 1.83, "rev-vdW-DF2": 1.93}, "agreement": "The slab's 4 methods with dispersion agree on the sign, and span 0.15 eV, or 8% of r²SCAN+rVV10's value."}, {"quantity": "reaction energy with all the products on the surface, from the reactants apart", "eV": {"r²SCAN+rVV10": 1.42, "HSE06-D3(BJ)": 1.23, "optB88-vdW": 1.39, "rev-vdW-DF2": 1.43}, "agreement": "The slab's 4 methods with dispersion agree on the sign, and span 0.20 eV, or 14% of r²SCAN+rVV10's value."}, {"quantity": "reaction energy with the by-product in the gas, from the reactants apart", "eV": {"r²SCAN+rVV10": 1.61, "HSE06-D3(BJ)": 1.43, "optB88-vdW": 1.65, "rev-vdW-DF2": 1.61}, "agreement": "The slab's 4 methods with dispersion agree on the sign, and span 0.22 eV, or 14% of r²SCAN+rVV10's value."}, {"quantity": "desorption energy of the by-product, which includes the surface's relaxation afterwards, with no barrier searched for", "eV": {"r²SCAN+rVV10": 0.19, "HSE06-D3(BJ)": 0.21, "optB88-vdW": 0.26, "rev-vdW-DF2": 0.18}, "agreement": "The slab's 4 methods with dispersion agree on the sign, and span 0.08 eV, or 42% of r²SCAN+rVV10's value."}], "states": [{"state": "saddle 2", "is": "a saddle", "energy_eV": 1.95, "lengths_Å": {"Mo145–H166": 2.57, "Mo145–C161": 4.32, "Mo145–H165": 3.02, "H165–H166": 0.75}, "angles_deg": {"C161–Mo145–H166": 117, "H165–H166–Mo145": 121}, "imaginary_wavenumber_per_cm": 158, "bonded_neighbours_Å": {"Mo145": "C163 1.89, C152 2.21, C149 2.23, C151 2.24, C150 2.28, C148 2.43, C147 2.63, N113 2.38", "C161": "O162 1.13", "H165": "H166 0.75", "H166": "H165 0.75"}, "bader_charges_e": {"Mo145": 1.24, "C161": 1.19, "H165": -0.03, "H166": 0.01}, "gap_eV": {"r²SCAN+rVV10": 0.99, "HSE06-D3(BJ)": 1.43}, "dipole_e_Å": -1.3}, {"state": "the path's end", "is": "a minimum", "energy_eV": 1.42, "lengths_Å": {"Mo145–H166": 1.82, "Mo145–C161": 4.99, "Mo145–H165": 1.84, "H165–H166": 0.86}, "bonded_neighbours_Å": {"Mo145": "H166 1.82, H165 1.84, C163 1.90, C149 2.24, C150 2.26, C151 2.27, C152 2.33, C148 2.43, C147 2.65, N113 2.50", "C161": "O162 1.13", "H165": "H166 0.86, Mo145 1.84", "H166": "H165 0.86, Mo145 1.82"}, "bader_charges_e": {"Mo145": 1.24, "C161": 1.2, "H165": -0.09, "H166": -0.02}, "gap_eV": {"r²SCAN+rVV10": 1.37, "HSE06-D3(BJ)": 1.78}, "dipole_e_Å": -1.19}, {"state": "the surface after the step", "is": "a minimum", "lengths_Å": {"Mo145–H166": 1.82, "Mo145–H165": 1.84, "H165–H166": 0.86}, "bonded_neighbours_Å": {"Mo145": "H166 1.82, H165 1.84, C163 1.90, C149 2.23, C150 2.26, C151 2.27, C152 2.33, C148 2.42, C147 2.64, N113 2.50", "H165": "H166 0.86, Mo145 1.84", "H166": "H165 0.86, Mo145 1.82"}, "bader_charges_e": {"Mo145": 1.24, "H165": -0.09, "H166": -0.02}, "gap_eV": {"r²SCAN+rVV10": 1.36, "HSE06-D3(BJ)": 1.78}, "band_edges_from_the_vacuum_eV": {"r²SCAN+rVV10": {"highest_filled": -4.31, "lowest_empty": -2.95}, "HSE06-D3(BJ)": {"highest_filled": -4.8, "lowest_empty": -3.02}}, "dipole_e_Å": -1.19}]}], "rates": {"about": "Rates are by transition-state theory, from each named method's energies on r²SCAN+rVV10's structures, with a value for each temperature. The spread is the range of the methods' logarithms. rev-vdW-DF2 and optB88-vdW are close kin, so their agreement shows little. Gases are ideal, with their translation, rigid rotation, symmetry number and spin. Calculated vibrations are r²SCAN+rVV10's harmonic ones, of the whole molecule and of the surface's light atoms that it engages. A small imaginary one counts as real, and any under 50 cm⁻¹ is raised to that. Every site is taken to cover 0.2 nm², to match the calculated one, to ignore its neighbours and to trap each molecule that strikes it while it's empty. Desorption follows from that by detailed balance. “At once” marks a constant over kT/h, about 10¹³ s⁻¹, where this theory fails and no spread is given. A reaction's rate is how fast an unreacted site is converted for good, if that were its only reaction. A product can fall back until its by-product leaves, or until a further step uses it up, which is assumed to take a second. Only the time that a site spends unreacted is counted, so a rate can exceed that step's. The rate includes the wait for a molecule, so it can't exceed the collisions, and methods that all reach that limit may still differ on the barrier. Tunnelling, other conformers and a weakly bound molecule's free gliding are left out, so the spread isn't the whole error. These are single steps on an ideal face, and not rates of growth.", "celsius": [150, 250, 350, 450], "gas_pressure_Pa": 10, "log10_collisions_with_a_site_per_second": [5.3, 5.2, 5.2, 5.1], "the_whole_molecule": {"vibrations": "calculated", "entropy_of_adsorption_J_per_mol_K_at_250_C_and_1_bar": -64, "desorption": {"log10_prefactor_per_second_at_250_C": 12.4, "arrhenius_activation_energy_eV_at_250_C": {"optB88-vdW": 0.03, "HSE06-D3(BJ)": 0.01, "ωB97M-V": 0.01}, "log10_rate_constant_per_second": {"r²SCAN+rVV10": [12.4, 12.4, 12.4, 12.4], "rev-vdW-DF2": [12.3, 12.4, 12.3, 12.3], "optB88-vdW": [11.9, 12.0, 12.1, 12.1], "HSE06-D3(BJ)": [12.2, 12.3, 12.3, 12.2], "ωB97M-V": [12.2, 12.3, 12.3, 12.3], "spread": [0.5, 0.4, 0.3, 0.3]}}, "log10_share_of_sites_taken_if_it_did_not_react": {"r²SCAN+rVV10": [-7.2, -7.2, -7.2, -7.2], "rev-vdW-DF2": [-7.1, -7.2, -7.2, -7.2], "optB88-vdW": [-6.7, -6.8, -6.9, -6.9], "HSE06-D3(BJ)": [-7.0, -7.0, -7.1, -7.1], "ωB97M-V": [-7.0, -7.1, -7.1, -7.1], "spread": [0.5, 0.4, 0.3, 0.3]}}, "reactions": [{"equation": "Mo(cht)(CO)₂* + H₂ → Mo(cht)(CO)₂(H₂), which leaves the face", "vibrations": "calculated", "over_its_transition_state_from_the_bound_molecule": {"log10_prefactor_per_second_at_250_C": 11.5, "arrhenius_activation_energy_eV_at_250_C": {"r²SCAN+rVV10": 0.66, "rev-vdW-DF2": 0.65, "optB88-vdW": 0.67, "HSE06-D3(BJ)": 0.68, "ωB97M-V": 0.69}, "log10_rate_constant_per_second": {"r²SCAN+rVV10": [3.6, 5.1, 6.2, 6.9], "rev-vdW-DF2": [3.8, 5.3, 6.3, 7.0], "optB88-vdW": [3.5, 5.0, 6.1, 6.8], "HSE06-D3(BJ)": [3.4, 4.9, 6.0, 6.7], "ωB97M-V": [3.3, 4.9, 5.9, 6.7], "spread": [0.5, 0.4, 0.4, 0.3]}}, "log10_chance_that_a_colliding_molecule_reacts_before_it_leaves": {"r²SCAN+rVV10": [-8.8, -7.3, -6.3, -5.5], "rev-vdW-DF2": [-8.5, -7.1, -6.1, -5.3], "optB88-vdW": [-8.4, -7.0, -6.0, -5.3], "HSE06-D3(BJ)": [-8.9, -7.3, -6.3, -5.5], "ωB97M-V": [-8.9, -7.4, -6.3, -5.5], "spread": [0.5, 0.4, 0.3, 0.2]}, "log10_rate_per_site_per_second_if_it_were_the_only_reaction": {"r²SCAN+rVV10": [-3.6, -2.1, -1.1, -0.3], "rev-vdW-DF2": [-3.3, -1.9, -0.9, -0.2], "optB88-vdW": [-3.2, -1.8, -0.8, -0.1], "HSE06-D3(BJ)": [-3.6, -2.1, -1.1, -0.4], "ωB97M-V": [-3.7, -2.2, -1.1, -0.4], "spread": [0.5, 0.4, 0.3, 0.3]}}, {"equation": "Mo(cht)(CO)₂* + H₂ → MoH(CO)₂(cht·H)*, and then MoC₉H₁₀O₂ leaves to the gas", "note": "An approximate top stands in for its transition state, so its rate is rough.", "vibrations": "calculated", "over_its_transition_state_from_the_bound_molecule": {"log10_prefactor_per_second_at_250_C": 11.5, "log10_rate_constant_per_second": {"r²SCAN+rVV10": [3.6, 5.1, 6.2, 6.9], "rev-vdW-DF2": [3.8, 5.3, 6.3, 7.0], "optB88-vdW": [3.5, 5.0, 6.1, 6.8], "HSE06-D3(BJ)": [3.4, 4.9, 6.0, 6.7], "ωB97M-V": [3.3, 4.9, 5.9, 6.7], "spread": [0.5, 0.4, 0.4, 0.3]}}, "log10_rate_per_site_per_second_if_it_were_the_only_reaction": {"r²SCAN+rVV10": [-3.6, -2.1, -1.1, -0.3], "rev-vdW-DF2": [-3.3, -1.9, -0.9, -0.2], "optB88-vdW": [-3.9, -2.0, -0.9, -0.1], "HSE06-D3(BJ)": [-3.6, -2.1, -1.1, -0.4], "ωB97M-V": [-3.7, -2.2, -1.2, -0.4], "spread": [0.6, 0.3, 0.3, 0.3]}}, {"equation": "Mo(cht)(CO)₂* + H₂ → Mo(cht)(CO)(H₂)* + CO", "vibrations": "calculated", "over_its_transition_state_from_the_bound_molecule": {"log10_prefactor_per_second_at_250_C": 13.9, "log10_rate_constant_per_second": {"r²SCAN+rVV10": [-10.2, -5.6, -2.5, -0.2], "rev-vdW-DF2": [-10.1, -5.5, -2.4, -0.1], "optB88-vdW": [-9.3, -4.8, -1.8, 0.3], "HSE06-D3(BJ)": [-8.7, -4.4, -1.4, 0.7], "spread": [1.5, 1.2, 1.1, 0.9]}}, "log10_rate_per_site_per_second_if_it_were_the_only_reaction": {"r²SCAN+rVV10": [-17.4, -12.8, -9.7, -7.4], "rev-vdW-DF2": [-17.2, -12.7, -9.6, -7.3], "optB88-vdW": [-16.0, -11.7, -8.8, -6.6], "HSE06-D3(BJ)": [-15.7, -11.4, -8.5, -6.4], "spread": [1.7, 1.4, 1.2, 1.0]}}]}, "notes_on_the_results": {"doubts": ["The slab is undoped, so the field of the crystal's spontaneous polarisation isn't screened by carriers. Its lowest empty level lies at its back, which narrows its gap and can take an adsorbate's electron.", "The fragment is taken as given. By r²SCAN+rVV10 at 250 °C and 10 Pa it forms at 10^-11.6 s⁻¹ for each site."]}, "run_times": ["r²SCAN+rVV10 relaxation, with the learned potential PET-MAD choosing the steps, 16 runs (144 to 166 atoms): 54 to 901 s each on 16 vCPUs (AMD EPYC, Intel Xeon).", "r²SCAN+rVV10 single point, with a search for lower electronic states, 29 runs (144 to 166 atoms): 85 to 541 s each on 16 vCPUs (AMD EPYC, Intel Xeon).", "r²SCAN+rVV10 relaxation of a molecule in the DFT code, with the learned potential PET-MAD choosing the steps, 5 runs (2 to 22 atoms): 13 to 2,197 s each on 8 vCPUs (AMD EPYC, Intel Xeon).", "r²SCAN+rVV10 single point of a molecule in the DFT code, with a search for lower electronic states, 4 runs (2 to 22 atoms): 18 to 268 s each on 8 vCPUs (AMD EPYC, Intel Xeon).", "search for the step's paths with the learned potential PET-MAD and D3(BJ), 3 runs (166 atoms): 6,866 to 8,172 s each on 16 vCPUs (AMD EPYC).", "first guesses at the step's saddles with the learned potential PET-MAD and D3(BJ), 3 runs (166 atoms): 618 to 802 s each on 16 vCPUs (AMD EPYC, Intel Xeon).", "searches for saddles and their ends with a learned potential, and not DFT, 9 runs (166 atoms): 9 to 634 s each on one shared H100.", "turning groups about their bonds, with no energies, 3 runs: 3 to 5 s each on 4 vCPUs (Intel Xeon).", "checks of the proposed structures with the learned potential PET-MAD and D3(BJ), 3 runs (166 atoms): 473 to 1,203 s each on 8 vCPUs (AMD EPYC).", "r²SCAN+rVV10 search for saddles and their ends in the DFT code, with the learned potential PET-MAD choosing the steps, 3 runs (166 atoms): 1,805 to 6,557 s each on 32 vCPUs (AMD EPYC).", "r²SCAN+rVV10 search for saddles and their ends in the DFT code, with the learned potential PET-MAD choosing the steps, 2 runs (166 atoms): 4,215 to 4,991 s each on 16 vCPUs (Intel Xeon).", "anneals by molecular dynamics, and relaxations with a learned potential, and not DFT, 3 runs (144 to 166 atoms): 49 to 83 s each on one shared H100.", "rev-vdW-DF2 single point of a molecule in the DFT code, with a search for lower electronic states, 4 runs (2 to 22 atoms): 10 to 155 s each on 8 vCPUs (AMD EPYC, Intel Xeon).", "optB88-vdW single point of a molecule in the DFT code, with a search for lower electronic states, 4 runs (2 to 22 atoms): 10 to 196 s each on 8 vCPUs (AMD EPYC, Intel Xeon).", "HSE06-D3(BJ) single point of a molecule in the DFT code, with a search for lower electronic states, 2 runs (2 atoms): 9 to 12 s each on 8 vCPUs (AMD EPYC).", "ωB97M-V single point of a molecule in the DFT code, with a search for lower electronic states (2 atoms): 25 s on 8 vCPUs (AMD EPYC).", "rev-vdW-DF2 single point, with a search for lower electronic states, 5 runs (144 to 166 atoms): 47 to 118 s each on 16 vCPUs (AMD EPYC, Intel Xeon).", "optB88-vdW single point, with a search for lower electronic states, 5 runs (144 to 166 atoms): 36 to 126 s each on 16 vCPUs (AMD EPYC, Intel Xeon).", "HSE06-D3(BJ) single point, with a search for lower electronic states, 5 runs (144 to 166 atoms): 103 to 467 s each on 16 vCPUs (AMD EPYC, Intel Xeon).", "ωB97M-V single point, with a search for lower electronic states, 5 runs (144 to 166 atoms): 472 to 1,557 s each on 16 vCPUs (AMD EPYC, Intel Xeon).", "rev-vdW-DF2 single points on 5 structures in the DFT code, with a search for lower electronic states, 2 runs (166 atoms): 310 to 681 s each on 16 vCPUs (AMD EPYC, Intel Xeon).", "optB88-vdW single points on 5 structures in the DFT code, with a search for lower electronic states, 2 runs (166 atoms): 300 to 558 s each on 16 vCPUs (AMD EPYC, Intel Xeon).", "HSE06-D3(BJ) single points on 5 structures in the DFT code, with a search for lower electronic states, 2 runs (166 atoms): 1,036 to 1,802 s each on 16 vCPUs (AMD EPYC, Intel Xeon).", "ωB97M-V single points on 5 structures in the DFT code, with a search for lower electronic states (166 atoms): 5,496 s on 16 vCPUs (Intel Xeon).", "search for the lowest product with the learned potential PET-MAD and D3(BJ) (166 atoms): 470 s on 16 vCPUs (AMD EPYC).", "r²SCAN+rVV10 search near a path's top in the DFT code, with the learned potential PET-MAD choosing the steps, 2 runs (166 atoms): 248 to 455 s each on 16 vCPUs (AMD EPYC).", "HSE06-D3(BJ) single point of a molecule in the DFT code, with a search for lower electronic states, 2 runs (22 atoms): 40 to 44 s each on 16 vCPUs (AMD EPYC).", "ωB97M-V single point of a molecule in the DFT code, with a search for lower electronic states, 2 runs (22 atoms): 112 to 165 s each on 16 vCPUs (AMD EPYC).", "r²SCAN+rVV10 force constants by finite differences in the DFT code, 16 runs (144 to 166 atoms): 136 to 2,450 s each on 16 vCPUs (AMD EPYC, Intel Xeon).", "r²SCAN+rVV10 force constants by finite differences in the DFT code, 4 runs (2 to 22 atoms): 25 to 4,306 s each on 8 vCPUs (AMD EPYC, Intel Xeon)."]}